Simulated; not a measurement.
{"formula": "TlFeSe2", "space_group": "C2/m", "property": "band gap", "method": {"name": "HSE06, without phonons or spin–orbit coupling, but for the values that name the coupling", "program": "dft", "known_error": "In our tests on 44 magnetic insulators of 3d metals, HSE06 missed the measured gap, mostly an edge of absorption, by 0.7 eV on average, and was usually too wide."}, "notes": ["Whether the gap is direct is judged in the zone of the magnetic cell, which is twice as large as the crystal's primitive cell and folds its bands.", "HSE06 can open a false gap in a magnetic chalcogenide, pnictide or intermetallic compound of V, Cr, Fe, Co or Ni that is really a metal, or make a real gap far too wide: in one of our tests three times the measured one.", "That is with the moments along c, and is only an estimate, since a magnet's band edges may be other states in the two methods.", "The remaining notes are on the crystal's structure and ground state.", "r²SCAN's large moments can open a gap in a chalcogenide or pnictide of Fe, Co or Ni that is really a metal, as FeSe is, though a real gap may also be over twice as wide.", "r²SCAN+rVV10 can choose the wrong magnetic order, or give one to a crystal that really has none."], "values": {"band_gap_eV": 1.67, "gap_type": "indirect", "least_direct_gap_eV": 1.92, "band_gap_with_spin_orbit_eV": 1.65}, "measured": ["Measured: band gap 0.68 eV (electrical conductivity vs temperature)."], "structure": {"cell": {"a": 12.041, "b": 5.539, "c": 7.12, "beta": 119.16}, "sites": [["Tl", "4i", 0.1744, 0, 0.632], ["Fe", "4g", 0, 0.2486, 0], ["Se", "4i", 0.1771, 0, 0.0895], ["Se", "4i", 0.4592, 0, 0.7075]], "relaxed_in": "r²SCAN+rVV10", "starting_structure": "a measured one from the Crystallography Open Database"}, "ground_state": {"method": "r²SCAN+rVV10", "program": "dft", "energy_above_hull_meV_per_atom": 0, "band_gap_eV": 0.96, "band_gap_with_spin_orbit_eV": 0.93, "magnetic_order": "antiferromagnetic"}, "notes_on_the_results": {"notes": ["The gap with spin–orbit coupling is HSE06's, less the 0.02 eV that the coupling takes from the gap in r²SCAN+rVV10 on this structure."]}, "run_times": {"this_property": ["HSE06 single point with band energies (16 atoms, 25 k-points, bands at 8 k-points, spin-polarised): 88 s on 16 vCPUs (AMD EPYC)."]}}